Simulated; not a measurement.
{"formula": "C12H16Br2", "space_group": "P2_1/c", "property": "spin–orbit splittings at the band edges", "method": {"name": "r²SCAN with spin–orbit coupling", "program": "dft", "known_error": "In our tests on 11 semiconductors with no atom heavier than tellurium, r²SCAN's split-off energies were typically 5% under the measured ones (in Carrier and Wei, arXiv:cond-mat/0403409), while its gaps are usually too narrow, and its spin splittings have had only one test against measurement (Sakano et al., arXiv:1205.3005)."}, "notes": ["The bands, and so the gap, were made self-consistent with spin–orbit coupling, with no atom moved.", "The crystal has an inversion, which with time reversal keeps every level twofold, so no band's spins are split.", "Coordinates of k are in the reciprocal axes of the conventional cell.", "The remaining notes are on the crystal's structure and ground state.", "In a crystal of molecules, the gap in r²SCAN+rVV10 was typically 35 to 45% narrower than by G₀W₀ in our tests."], "structure": {"cell": {"a": 7.889, "b": 4.267, "c": 16.49, "beta": 94.16}, "sites": [["C", "4e", 0.0549, 0.0469, 0.4212], ["C", "4e", 0.0959, 0.6848, 0.0552], ["C", "4e", 0.1046, 0.0897, 0.3355], ["C", "4e", 0.1537, 0.6338, 0.9776], ["C", "4e", 0.1935, 0.6027, 0.6124], ["C", "4e", 0.3216, 0.73, 0.4579], ["H", "4e", -0.0077, 0.0927, 0.2928], ["H", "4e", 0.1172, 0.4897, 0.656], ["H", "4e", 0.1867, 0.5984, 0.8171], ["H", "4e", 0.1736, 0.3091, 0.3273], ["H", "4e", 0.267, 0.0725, 0.0828], ["H", "4e", 0.3123, 0.4779, 0.4458], ["H", "4e", 0.3719, 0.6598, 0.9052], ["H", "4e", 0.416, 0.7605, 0.509], ["Br", "4e", 0.3696, 0.6641, 0.1832]], "relaxed_in": "r²SCAN+rVV10", "starting_structure": "a measured one from the Crystallography Open Database"}, "values": {"r²SCAN_gap_without_the_coupling_eV": 2.92, "r²SCAN_gap_with_the_coupling_eV": 2.91, "valence_top_at": "zone-boundary point k = (0.5, 0.5, −0.5)", "conduction_bottom_at": "near k = (0.38, 0, 0.25)", "valence_spin_splitting_meV": 0, "valence_spin_splitting_coefficient_α_eV_Å": 0, "conduction_spin_splitting_meV": 0, "conduction_spin_splitting_coefficient_α_eV_Å": 0}, "ground_state": {"method": "r²SCAN+rVV10", "program": "dft", "energy_above_hull_meV_per_atom": 72, "magnetic_order": "none"}, "notes_on_the_results": {"notes": ["Without the coupling, neither edge is a threefold level that lies clear of the other bands, so no split-off energy is given.", "The remaining notes are on the crystal's structure and ground state.", "Its volume ends 6% smaller than in the measured structure from which it began. The calculation leaves out thermal and zero-point expansion."]}, "run_times": {"this_property": ["r²SCAN single point, 2 runs (60 atoms): 7 s (18 k-points) and 31 s (80 k-points) on 16 vCPUs (Intel Xeon).", "r²SCAN single point with band energies, 2 runs (60 atoms, 18 k-points): 17 s (bands at 52 k-points) and 23 s (bands at 42 k-points) on 16 vCPUs (Intel Xeon).", "r²SCAN+SOC single point with band energies (60 atoms, 18 k-points, with a search for the band edges over many further k-points): 30 s on 16 vCPUs (Intel Xeon).", "Together these used 29 vCPU-minutes."]}}